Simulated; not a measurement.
{"series": "Ions by the loss of L from WOCl4L (L neutral), in the gas", "what_changes": "the ligand L", "about": "These values are gathered from the members' own records, and the series may have further members that aren't given here. A pair of members is compared in the methods that have both. The methods disagree on it if two put it in opposite orders, each by more than any stated margin, and it's otherwise too close to tell if one is within that margin. Signs are counted likewise. A percentage is null where the mean size is within the margin. Agreement between methods doesn't show that they're right.", "quantities": [{"quantity": "the threshold at 0 K of dissociative ionisation, in eV", "methods_and_checks": ["A threshold is the least energy that an electron has to bring for the parts at rest, with no barrier or resonance calculated, and a negative one means that the step gives out energy. Single points in PySCF, in a triple-zeta basis with diffuse functions (quadruple zeta for CCSD(T)), on ωB97X-D3(BJ) structures, with a shared spin–orbit shift and, unless the value is vertical, zero-point energy. A member may never have been made. Each ion has the lowest form that any start reached. Other isomers weren't searched for, and may lie lower. The check that follows covers only the members that are marked as within it. On 16 measured thresholds of dissociative ionisation (of halomethanes, three hydrides and three carbonyls), ωB97M-V is off by a mean of 0.25 eV (2.1%), which passes the limit of 3% that was set beforehand, as do its trends."], "members": [{"member": "e⁻ + WOCl4(C2H4) → WOCl4⁺ + C2H4 + 2 e⁻ (L = C2H4, ethylene)", "ωB97M-V": 10.67, "PBE0-D3(BJ)": 10.52, "r²SCAN-D4": 10.44, "B2GP-PLYP-D3(BJ)": 10.64}, {"member": "e⁻ + WOCl4(PMe3) → WOCl4⁺ + PMe3 + 2 e⁻ (L = PMe3, trimethylphosphine)", "ωB97M-V": 11.45, "PBE0-D3(BJ)": 11.39, "r²SCAN-D4": 11.24, "B2GP-PLYP-D3(BJ)": 11.62}, {"member": "e⁻ + WOCl4(AsH3) → WOCl4⁺ + AsH3 + 2 e⁻ (L = AsH3, arsine)", "ωB97M-V": 10.71, "PBE0-D3(BJ)": 10.62, "r²SCAN-D4": 10.48, "B2GP-PLYP-D3(BJ)": 10.83, "CCSD(T)": 10.73}, {"member": "e⁻ + WOCl4(NHMe2) → WOCl4⁺ + HNMe2 + 2 e⁻ (L = NHMe2, dimethylamine)", "ωB97M-V": 11.48, "PBE0-D3(BJ)": 11.26, "r²SCAN-D4": 11.2, "B2GP-PLYP-D3(BJ)": 11.49}, {"member": "e⁻ + WOCl4(py) → WOCl4⁺ + pyridine + 2 e⁻ (L = py, pyridine)", "ωB97M-V": 11.44, "PBE0-D3(BJ)": 11.25, "r²SCAN-D4": 11.19, "B2GP-PLYP-D3(BJ)": 11.49}, {"member": "e⁻ + WOCl4(NCMe) → WOCl4⁺ + MeCN + 2 e⁻ (L = NCMe, acetonitrile)", "ωB97M-V": 11.09, "PBE0-D3(BJ)": 10.93, "r²SCAN-D4": 10.89, "B2GP-PLYP-D3(BJ)": 11.1}, {"member": "e⁻ + WOCl4(OH2) → WOCl4⁺ + H2O + 2 e⁻ (L = OH2, aqua)", "ωB97M-V": 11.03, "PBE0-D3(BJ)": 10.81, "r²SCAN-D4": 10.81, "B2GP-PLYP-D3(BJ)": 10.94, "CCSD(T)": 11.01}, {"member": "e⁻ + WOCl4(OMe2) → WOCl4⁺ + Me2O + 2 e⁻ (L = OMe2, dimethyl ether)", "ωB97M-V": 11.14, "PBE0-D3(BJ)": 10.89, "r²SCAN-D4": 10.87, "B2GP-PLYP-D3(BJ)": 11.12}, {"member": "e⁻ + WOCl4(thf) → WOCl4⁺ + THF + 2 e⁻ (L = thf, tetrahydrofuran)", "ωB97M-V": 11.32, "PBE0-D3(BJ)": 11.07, "r²SCAN-D4": 11.04, "B2GP-PLYP-D3(BJ)": 11.33}, {"member": "e⁻ + WOCl4(SMe2) → WOCl4⁺ + Me2S + 2 e⁻ (L = SMe2, dimethyl sulfide)", "ωB97M-V": 11.12, "PBE0-D3(BJ)": 10.99, "r²SCAN-D4": 10.89, "B2GP-PLYP-D3(BJ)": 11.19}], "agreement": {"margin": 0.05, "all methods": {"on_each_member's_sign": {"agree": 10, "disagree": 0}, "on_each_pair's_order": {"agree": 38, "disagree": 0, "too_close_to_tell": 7}}, "PBE0-D3(BJ) against ωB97M-V": {"on_each_member's_sign": {"agree": 10, "disagree": 0}, "on_each_pair's_order": {"agree": 38, "disagree": 0, "too_close_to_tell": 7}, "mean_difference": -0.172, "mean_absolute_difference_as_percent_of_the_mean_size": 1.5, "mean_absolute_difference_in_changes_between_members_as_percent_of_their_mean_size": 23.1}, "r²SCAN-D4 against ωB97M-V": {"on_each_member's_sign": {"agree": 10, "disagree": 0}, "on_each_pair's_order": {"agree": 38, "disagree": 0, "too_close_to_tell": 7}, "mean_difference": -0.24, "mean_absolute_difference_as_percent_of_the_mean_size": 2.2, "mean_absolute_difference_in_changes_between_members_as_percent_of_their_mean_size": 10.0}, "B2GP-PLYP-D3(BJ) against ωB97M-V": {"on_each_member's_sign": {"agree": 10, "disagree": 0}, "on_each_pair's_order": {"agree": 38, "disagree": 0, "too_close_to_tell": 7}, "mean_difference": 0.03, "mean_absolute_difference_as_percent_of_the_mean_size": 0.5, "mean_absolute_difference_in_changes_between_members_as_percent_of_their_mean_size": 26.0}, "CCSD(T) against ωB97M-V": {"on_each_member's_sign": {"agree": 2, "disagree": 0}, "on_each_pair's_order": {"agree": 1, "disagree": 0}, "mean_difference": 0.0, "mean_absolute_difference_as_percent_of_the_mean_size": 0.2, "mean_absolute_difference_in_changes_between_members_as_percent_of_their_mean_size": 12.5}}}, {"quantity": "the threshold at 0 K of dissociative attachment, with the electron on what remains, in eV", "methods_and_checks": ["A threshold is the least energy that an electron has to bring for the parts at rest, with no barrier or resonance calculated, and a negative one means that the step gives out energy. Single points in PySCF, in a triple-zeta basis with diffuse functions (quadruple zeta for CCSD(T)), on ωB97X-D3(BJ) structures, with a shared spin–orbit shift and, unless the value is vertical, zero-point energy. A member may never have been made. Each ion has the lowest form that any start reached. Other isomers weren't searched for, and may lie lower. Thresholds of attachment aren't checked against measurements."], "members": [{"member": "e⁻ + WOCl4(C2H4) → WOCl4⁻ + C2H4 (L = C2H4, ethylene)", "ωB97M-V": -3.57, "PBE0-D3(BJ)": -3.29, "r²SCAN-D4": -3.13, "B2GP-PLYP-D3(BJ)": -3.18}, {"member": "e⁻ + WOCl4(PMe3) → WOCl4⁻ + PMe3 (L = PMe3, trimethylphosphine)", "note": "ωB97M-V lies 0.37 eV outside the other functionals' range for this value, so the main value is unsure. In smaller compounds of transition metals where it did so, CCSD(T) usually lay towards the others.", "ωB97M-V": -2.79, "PBE0-D3(BJ)": -2.42, "r²SCAN-D4": -2.33, "B2GP-PLYP-D3(BJ)": -2.21}, {"member": "e⁻ + WOCl4(AsH3) → WOCl4⁻ + AsH3 (L = AsH3, arsine)", "ωB97M-V": -3.53, "PBE0-D3(BJ)": -3.19, "r²SCAN-D4": -3.09, "B2GP-PLYP-D3(BJ)": -2.99, "CCSD(T)": -3.39}, {"member": "e⁻ + WOCl4(NHMe2) → WOCl4⁻ + HNMe2 (L = NHMe2, dimethylamine)", "ωB97M-V": -2.76, "PBE0-D3(BJ)": -2.54, "r²SCAN-D4": -2.37, "B2GP-PLYP-D3(BJ)": -2.34}, {"member": "e⁻ + WOCl4(py) → WOCl4⁻ + pyridine (L = py, pyridine)", "ωB97M-V": -2.8, "PBE0-D3(BJ)": -2.56, "r²SCAN-D4": -2.38, "B2GP-PLYP-D3(BJ)": -2.33}, {"member": "e⁻ + WOCl4(NCMe) → WOCl4⁻ + MeCN (L = NCMe, acetonitrile)", "ωB97M-V": -3.15, "PBE0-D3(BJ)": -2.88, "r²SCAN-D4": -2.68, "B2GP-PLYP-D3(BJ)": -2.73}, {"member": "e⁻ + WOCl4(OH2) → WOCl4⁻ + H2O (L = OH2, aqua)", "ωB97M-V": -3.21, "PBE0-D3(BJ)": -3.0, "r²SCAN-D4": -2.76, "B2GP-PLYP-D3(BJ)": -2.89, "CCSD(T)": -3.1}, {"member": "e⁻ + WOCl4(OMe2) → WOCl4⁻ + Me2O (L = OMe2, dimethyl ether)", "ωB97M-V": -3.1, "PBE0-D3(BJ)": -2.92, "r²SCAN-D4": -2.7, "B2GP-PLYP-D3(BJ)": -2.7}, {"member": "e⁻ + WOCl4(thf) → WOCl4⁻ + THF (L = thf, tetrahydrofuran)", "ωB97M-V": -2.92, "PBE0-D3(BJ)": -2.74, "r²SCAN-D4": -2.53, "B2GP-PLYP-D3(BJ)": -2.5}, {"member": "e⁻ + WOCl4(SMe2) → WOCl4⁻ + Me2S (L = SMe2, dimethyl sulfide)", "ωB97M-V": -3.11, "PBE0-D3(BJ)": -2.82, "r²SCAN-D4": -2.68, "B2GP-PLYP-D3(BJ)": -2.63}], "agreement": {"margin": 0.05, "all methods": {"on_each_member's_sign": {"agree": 10, "disagree": 0}, "on_each_pair's_order": {"agree": 38, "disagree": 0, "too_close_to_tell": 7}}, "PBE0-D3(BJ) against ωB97M-V": {"on_each_member's_sign": {"agree": 10, "disagree": 0}, "on_each_pair's_order": {"agree": 38, "disagree": 0, "too_close_to_tell": 7}, "mean_difference": 0.258, "mean_absolute_difference_as_percent_of_the_mean_size": 8.3, "mean_absolute_difference_in_changes_between_members_as_percent_of_their_mean_size": 22.6}, "r²SCAN-D4 against ωB97M-V": {"on_each_member's_sign": {"agree": 10, "disagree": 0}, "on_each_pair's_order": {"agree": 38, "disagree": 0, "too_close_to_tell": 7}, "mean_difference": 0.429, "mean_absolute_difference_as_percent_of_the_mean_size": 13.9, "mean_absolute_difference_in_changes_between_members_as_percent_of_their_mean_size": 10.1}, "B2GP-PLYP-D3(BJ) against ωB97M-V": {"on_each_member's_sign": {"agree": 10, "disagree": 0}, "on_each_pair's_order": {"agree": 38, "disagree": 0, "too_close_to_tell": 7}, "mean_difference": 0.444, "mean_absolute_difference_as_percent_of_the_mean_size": 14.4, "mean_absolute_difference_in_changes_between_members_as_percent_of_their_mean_size": 25.9}, "CCSD(T) against ωB97M-V": {"on_each_member's_sign": {"agree": 2, "disagree": 0}, "on_each_pair's_order": {"agree": 1, "disagree": 0}, "mean_difference": 0.125, "mean_absolute_difference_as_percent_of_the_mean_size": 3.7, "mean_absolute_difference_in_changes_between_members_as_percent_of_their_mean_size": 9.4}}}]}